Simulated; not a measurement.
{"series": "Exchange of H in SiH2Br2 with a co-reactant, in the gas", "what_changes": "the co-reactant", "about": "These values are gathered from the members' own records, and the series may have further members that aren't given here. A pair of members is compared in the methods that have both. The methods disagree on it if two put it in opposite orders, each by more than any stated margin, and it's otherwise too close to tell if one is within that margin. Signs are counted likewise. A percentage is null where the mean size is within the margin. Agreement between methods doesn't show that they're right.", "quantities": [{"quantity": "the reaction's enthalpy at 298 K, in kJ/mol", "methods_and_checks": ["Single points, in Gaussian bases, on PBE0-D3(BJ) structures, with shared vibrational and spin–orbit terms. CCSD(T) is in a triple-zeta basis, with MP2's correction to quadruple zeta. A member may never have been made. The check that follows covers only the members that are marked as within it. On 30 measured exchange enthalpies (nearly all the mean, per ligand, of replacing all of a centre's halides, methyls or hydrides with HF or water), ωB97M-V is off by a mean of 5 kJ/mol (11%), and passes the marks that were set beforehand."], "members": [{"member": "HF, which leaves F on the centre and gives H–H", "note": "It's within the check.", "ωB97M-V": -125.8, "PBE0-D3(BJ)": -114.8, "r²SCAN-D4": -132.5, "ωB97M(2)": -124.5, "CCSD(T)": -125.8}, {"member": "NH3, which leaves NH2 on the centre and gives H–H", "note": "It's within the check.", "ωB97M-V": -56.8, "PBE0-D3(BJ)": -51.9, "r²SCAN-D4": -59.4, "ωB97M(2)": -55.9, "CCSD(T)": -56.7}, {"member": "H2O, which leaves OH on the centre and gives H–H", "note": "It's within the check.", "ωB97M-V": -95.5, "PBE0-D3(BJ)": -87.6, "r²SCAN-D4": -101.0, "ωB97M(2)": -94.7, "CCSD(T)": -95.7}], "agreement": {"margin": 4.0, "all methods": {"on_each_member's_sign": {"agree": 3, "disagree": 0}, "on_each_pair's_order": {"agree": 3, "disagree": 0}}, "PBE0-D3(BJ) against ωB97M-V": {"on_each_member's_sign": {"agree": 3, "disagree": 0}, "on_each_pair's_order": {"agree": 3, "disagree": 0}, "mean_difference": 7.93, "mean_absolute_difference_as_percent_of_the_mean_size": 8.6, "mean_absolute_difference_in_changes_between_members_as_percent_of_their_mean_size": 8.8}, "r²SCAN-D4 against ωB97M-V": {"on_each_member's_sign": {"agree": 3, "disagree": 0}, "on_each_pair's_order": {"agree": 3, "disagree": 0}, "mean_difference": -4.93, "mean_absolute_difference_as_percent_of_the_mean_size": 5.3, "mean_absolute_difference_in_changes_between_members_as_percent_of_their_mean_size": 5.9}, "ωB97M(2) against ωB97M-V": {"on_each_member's_sign": {"agree": 3, "disagree": 0}, "on_each_pair's_order": {"agree": 3, "disagree": 0}, "mean_difference": 1.0, "mean_absolute_difference_as_percent_of_the_mean_size": 1.1, "mean_absolute_difference_in_changes_between_members_as_percent_of_their_mean_size": 0.7}, "CCSD(T) against ωB97M-V": {"on_each_member's_sign": {"agree": 3, "disagree": 0}, "on_each_pair's_order": {"agree": 3, "disagree": 0}, "mean_difference": -0.0333, "mean_absolute_difference_as_percent_of_the_mean_size": 0.1, "mean_absolute_difference_in_changes_between_members_as_percent_of_their_mean_size": 0.4}}}, {"quantity": "the saddle point's enthalpy over the separate reactants at 298 K, in kJ/mol", "methods_and_checks": ["Single points, in Gaussian bases, on PBE0-D3(BJ) structures, with shared vibrational and spin–orbit terms. CCSD(T) is in a triple-zeta basis, with MP2's correction to quadruple zeta. A member may never have been made. The check that follows covers only the members that are marked as within it. A check on 9 measured activation energies (of β-hydride elimination from alkyls of B, Al and Ga, and of the decay of SiH4, Si2H6 and GeH4) missed its marks, as only 5 gave a saddle in PBE0. With ωB97M-V added for such saddles, 9 of the same cases give one, and ωB97M-V is off by a mean of 10 kJ/mol (6.3%), and most on Si2H6, whose saddle lies under its products. Its changes between like molecules are 83% off, and too few are clear for a verdict. Any complex of the two reactants isn't calculated here. Where a Lewis acid meets a base such as NH3 or H2O, the barrier from their complex can be higher by 100 kJ/mol or more."], "members": [{"member": "HF, which leaves F on the centre and gives H–H", "ωB97M-V": 125.1, "PBE0-D3(BJ)": 119.0, "r²SCAN-D4": 107.2, "ωB97M(2)": 132.5, "CCSD(T)": 137.7}, {"member": "NH3, which leaves NH2 on the centre and gives H–H", "ωB97M-V": 144.4, "PBE0-D3(BJ)": 128.6, "r²SCAN-D4": 127.0, "ωB97M(2)": 150.6, "CCSD(T)": 152.7}, {"member": "H2O, which leaves OH on the centre and gives H–H", "ωB97M-V": 133.2, "PBE0-D3(BJ)": 124.3, "r²SCAN-D4": 118.2, "ωB97M(2)": 140.2, "CCSD(T)": 143.2}], "agreement": {"margin": 4.0, "all methods": {"on_each_member's_sign": {"agree": 3, "disagree": 0}, "on_each_pair's_order": {"agree": 3, "disagree": 0}}, "PBE0-D3(BJ) against ωB97M-V": {"on_each_member's_sign": {"agree": 3, "disagree": 0}, "on_each_pair's_order": {"agree": 3, "disagree": 0}, "mean_difference": -10.3, "mean_absolute_difference_as_percent_of_the_mean_size": 7.6, "mean_absolute_difference_in_changes_between_members_as_percent_of_their_mean_size": 50.3}, "r²SCAN-D4 against ωB97M-V": {"on_each_member's_sign": {"agree": 3, "disagree": 0}, "on_each_pair's_order": {"agree": 3, "disagree": 0}, "mean_difference": -16.8, "mean_absolute_difference_as_percent_of_the_mean_size": 12.5, "mean_absolute_difference_in_changes_between_members_as_percent_of_their_mean_size": 15.0}, "ωB97M(2) against ωB97M-V": {"on_each_member's_sign": {"agree": 3, "disagree": 0}, "on_each_pair's_order": {"agree": 3, "disagree": 0}, "mean_difference": 6.87, "mean_absolute_difference_as_percent_of_the_mean_size": 5.1, "mean_absolute_difference_in_changes_between_members_as_percent_of_their_mean_size": 6.2}, "CCSD(T) against ωB97M-V": {"on_each_member's_sign": {"agree": 3, "disagree": 0}, "on_each_pair's_order": {"agree": 3, "disagree": 0}, "mean_difference": 10.3, "mean_absolute_difference_as_percent_of_the_mean_size": 7.7, "mean_absolute_difference_in_changes_between_members_as_percent_of_their_mean_size": 22.3}}}]}